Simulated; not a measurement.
{"formula": "Fe2F5·2H2O", "space_group": "C2/c", "property": "band gap", "method": {"name": "HSE06, without phonons or spin–orbit coupling", "program": "dft", "known_error": "In our tests on 44 magnetic insulators of 3d metals, HSE06 missed the measured gap, mostly an edge of absorption, by 0.7 eV on average, and was usually too wide."}, "notes": ["Coordinates of k are in the reciprocal axes of the conventional cell.", "The remaining notes are on the crystal's structure and ground state.", "r²SCAN+U can choose the wrong magnetic order, or give one to a crystal that really has none.", "With a U, an order of the d orbitals can distort a crystal far more than it really does."], "caution": "The crystal's structure or ground state is in some doubt; see the notes after the results.", "structure": {"cell": {"a": 13.242, "b": 6.562, "c": 7.48, "beta": 123.98}, "sites": [["Fe", "4a", 0, 0, 0], ["Fe", "4c", 0.25, 0.25, 0], ["O", "8f", 0.1875, 0.4478, 0.438], ["H", "8f", 0.1608, 0.3716, 0.3077], ["H", "8f", 0.1654, 0.3664, 0.5198], ["F", "4e", 0, 0.0842, 0.25], ["F", "8f", 0.124, 0.2021, 0.669], ["F", "8f", 0.1256, 0.1996, 0.0774]], "relaxed_in": "r²SCAN+U (U = 2.5 eV on Fe)", "starting_structure": "a measured one from the Crystallography Open Database"}, "values": {"band_gap_eV": 1.43, "gap_type": "indirect, but nearly direct", "valence_top_at": "zone-boundary point k = (0, 0, 0.5)", "conduction_bottom_at": "zone-boundary point k = (1, 0, −0.5)", "least_direct_gap_eV": 1.45, "least_direct_gap_at": "zone-boundary point k = (0.5, 0.5, −0.5)", "sizes_of_the_largest_moments_within_atomic_spheres_μB": {"Fe": 4.12, "F": 0.11}}, "measured": ["Measured on Fe2F5(H2O)2 (phase not stated): ordered moment 3.86 μB (for Fe, 30 K, Fe2+, neutron powder diffraction).", "Measured on Fe2F5(H2O)2 (phase not stated): ordered moment 2.8 μB (for Fe, 30 K, Fe3+, neutron powder diffraction).", "Measured on Fe2F5(H2O)2 (phase not stated): ordered moment 4.9 μB (for Fe, 4.2 K, Fe3+, neutron powder diffraction)."], "ground_state": {"method": "r²SCAN+U", "program": "dft", "energy_above_hull_meV_per_atom": 1, "band_gap_eV": 0.86, "magnetic_order": "antiferromagnetic", "kind_of_order_is_decided_in_this_method": false}, "notes_on_the_results": {"notes": ["The remaining notes are on the crystal's structure and ground state.", "The crystal's structure is within 0.1 Å of space group Imma.", "The crystal's relaxation began in space group Imma with 26 atoms in the primitive cell, and didn't keep that symmetry.", "The magnetic order is undecided, since the lowest states are too close to rank with confidence."]}, "run_times": {"this_property": ["HSE06 single point with band energies (26 atoms, 30 k-points, bands at 5 k-points, spin-polarised): 85 s on 16 vCPUs (AMD EPYC)."]}}